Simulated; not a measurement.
{"material": "MgPd on β-Ga₂O₃(001)", "family": "contacts to zinc oxide and gallium oxide", "design": {"semiconductor": "beta-Ga2O3", "face": "(001)", "contact": "MgPd"}, "name": "MgPd on β-Ga₂O₃(001)", "semiconductor": "beta-Ga2O3", "semiconductor_face": "(001)", "contact": "MgPd", "contact_structure": "relaxed from COD 1538006", "contact_space_group": "Pm-3m", "spin": "none, so any magnetic order is left out", "terminating_element": null, "segregated_element": null, "method": "Periodic cells of alternating semiconductor and contact, each with two interfaces and its own orientation of the contact, which takes the strain. The learned potential PET-MAD chose each cell's endings and arrangement. The DFT code then relaxed all but the semiconductor's middle in r²SCAN (PAW, 480 eV). A barrier joins r²SCAN's Fermi level to the bulk's HSE06 band edges through the electrostatic potential in that middle. It and the interface energy are means of the cell's two interfaces. The interface energy is against the bulk semiconductor and the strained contact, whose strain energy is the learned potential's, at the chemical potentials given, which are in the middle of any range that is left free, and against the pure element for any added atoms. That with no reservoir has each cell at the potentials that favour it least, of those that the two crystals allow. A relaxation has settled once its forces are under 0.12 eV/Å and the next step promises under 0.03 eV, or once they are under 0.35 eV/Å and two steps have gained under 0.03 eV.", "check_against_measurements": {"summary": "This method failed its comparison with measurements on such contacts. Against published electron barriers of 28 contacts on ZnO and β-Ga₂O₃, it was 0.57 eV off (root mean square), and 0.28 eV too low on average. The difference between two contacts was 0.75 eV off, which is worse than the 0.25 eV of predicting none, as it makes barriers vary with the metal far more than measured ones do. Compounds and interface energies are unchecked. That comparison came before the search was made to favour stoichiometric faces, and a rerun of most of its cases was still worse than predicting none. The calculated gaps of ZnO and β-Ga₂O₃ are only 2.50 and 4.19 eV, against a measured 3.35 (as quoted in Allen's thesis, University of Canterbury, 2008) and 4.88 (as quoted by Mock et al., Physical Review B 96, 245205, 2017), so hole barriers are probably too low. So these values are this method's, and aren't known to be a real contact's.", "properties": {}}, "notes": ["every interface is clean and at 0 K; the search lets the outer 3 to 4 Å of each crystal mix, which for a reactive metal can take up most or all of the contact, as that may be only 11 Å thick", "the search is short and can miss the lowest arrangement, and the barriers have no image lowering or band bending", "the k-mesh is shifted to leave out the zone's centre, so states at a band's very edge aren't sampled; a negative barrier means that the Fermi level lies in the band, and its size is rough", "in choosing the cells, any more or less O than a stoichiometric face has was priced at whichever end of the semiconductor's range of chemical potentials favours it least"], "caution": "Some of these results are doubtful; see the notes after them.", "electron_barrier_eV": 0.07, "hole_barrier_eV": 4.11, "hse06_band_gap_eV": 4.19, "interface_energy_J_per_m2": -1.48, "interface_energy_with_no_reservoir_J_per_m2": 0.28, "values_are": "means over the cells", "cells_without_a_result": 0, "barrier_standard_error_eV": 0.19, "barrier_standard_error_is": "from the 0.27 eV by which such a contact's cells usually scatter", "chemical_potentials_against_the_elements_eV": {"Ga": -2.61, "O": -1.74, "Mg": -0.72, "Pd": -0.72}, "cells": [{"contact_face": "(100)", "contact_strains_percent": [-2.9, -3.7], "area_angstrom2": 74.5, "formula": "Ga64Mg40O104Pd32", "electron_barrier_eV": 0.06, "hole_barrier_eV": 4.13, "interface_energy_J_per_m2": -1.75, "k_mesh": [4, 2, 1], "largest_force_eV_per_angstrom": 0.062, "relaxation_settled": true, "thickest_mixed_layer_angstrom": 0.0, "contact_atoms": 72, "contact_atoms_over_3.6_angstrom_from_the_semiconductors": 48, "structure_from_the_learned_potential": {"lattice_angstrom": [[-6.077, 0.0, 0.0], [0.0, -12.256, 0.0], [-1.48, -0.156, 38.607]], "species": ["Pd", "Pd", "Pd", "Pd", "Pd", "Pd", "Pd", "Pd", "Mg", "Mg", "Mg", "Mg", "Mg", "Mg", "Mg", "Mg", "O", "O", "O", "O", "O", "O", "O", "O", "Ga", "Ga", "Ga", "Ga", "O", "O", "O", "O", "Ga", "Ga", "Ga", "Ga", "O", "O", "O", "O", "O", "O", "O", "O", "Ga", "Ga", "Ga", "Ga", "O", "O", "O", "O", "Ga", "Ga", "Ga", "Ga", "O", "O", "O", "O", "O", "O", "O", "O", "Ga", "Ga", "Ga", "Ga", "O", "O", "O", "O", "Ga", "Ga", "Ga", "Ga", "O", "O", "O", "O", "O", "O", "O", "O", "Ga", "Ga", "Ga", "Ga", "O", "O", "O", "O", "Ga", "Ga", "Ga", "Ga", "O", "O", "O", "O", "O", "O", "O", "O", "Ga", "Ga", "Ga", "Ga", "O", "O", "O", "O", "Ga", "Ga", "Ga", "Ga", "O", "O", "O", "O", "O", "O", "O", "O", "Ga", "Ga", "Ga", "Ga", "O", "O", "O", "O", "Ga", "Ga", "Ga", "Ga", "O", "O", "O", "O", "O", "O", "O", "O", "Ga", "Ga", "Ga", "Ga", "O", "O", "O", "O", "Ga", "Ga", "Ga", "Ga", "O", "O", "O", "O", "O", "O", "O", "O", "Ga", "Ga", "Ga", "Ga", "O", "O", "O", "O", "Ga", "Ga", "Ga", "Ga", "O", "O", "O", "O", "O", "O", "O", "O", "Mg", "Mg", "Mg", "Mg", "Mg", "Mg", "Mg", "Mg", "Pd", "Pd", "Pd", "Pd", "Pd", "Pd", "Pd", "Pd", "Mg", "Mg", "Mg", "Mg", "Mg", "Mg", "Mg", "Mg", "Pd", "Pd", "Pd", "Pd", "Pd", "Pd", "Pd", "Pd", "Mg", "Mg", "Mg", "Mg", "Mg", "Mg", "Mg", "Mg", "Pd", "Pd", "Pd", "Pd", "Pd", "Pd", "Pd", "Pd", "Mg", "Mg", "Mg", "Mg", "Mg", "Mg", "Mg", "Mg"], "cartesian_positions_angstrom": [[-2.321, -9.06, -14.451], [-5.359, -9.06, -14.451], [-2.25, -2.931, -14.447], [-5.289, -2.931, -14.447], [-5.496, -11.955, -14.269], [-2.458, -11.955, -14.269], [-5.148, -5.825, -14.266], [-2.109, -5.825, -14.266], [-3.568, -4.389, -12.422], [-1.003, -10.517, -12.428], [-4.041, -10.517, -12.428], [-0.53, -4.389, -12.421], [-4.492, -1.25, -12.338], [-0.067, -7.38, -12.337], [-1.454, -1.25, -12.338], [-3.105, -7.38, -12.337], [-3.013, -2.45, -11.771], [-6.051, -2.45, -11.771], [-4.584, -8.579, -11.769], [-1.546, -8.579, -11.769], [-4.482, -12.068, -10.877], [-1.443, -12.068, -10.877], [-0.082, -5.942, -10.877], [-3.12, -5.942, -10.877], [-2.994, -2.844, -9.975], [-6.032, -2.844, -9.975], [-4.6, -8.972, -9.973], [-1.562, -8.972, -9.973], [-1.481, -3.864, -9.926], [-4.52, -3.864, -9.925], [-3.075, -9.991, -9.919], [-0.037, -9.991, -9.919], [-6.024, -11.877, -9.604], [-2.986, -11.877, -9.604], [-4.616, -5.75, -9.604], [-1.577, -5.75, -9.604], [-3.014, -1.429, -8.84], [-6.053, -1.429, -8.839], [-1.545, -7.557, -8.838], [-4.584, -7.557, -8.838], [-1.514, -11.652, -8.166], [-0.005, -5.524, -8.166], [-4.552, -11.652, -8.166], [-3.043, -5.524, -8.166], [-1.514, -1.242, -7.382], [-4.552, -1.242, -7.382], [-0.005, -7.37, -7.381], [-3.044, -7.37, -7.381], [-1.517, -3.182, -7.203], [-4.555, -3.182, -7.203], [-0.003, -9.31, -7.199], [-3.041, -9.309, -7.2], [-1.522, -10.315, -6.825], [-4.56, -10.315, -6.825], [0.002, -4.187, -6.825], [-3.036, -4.186, -6.826], [-4.56, -7.031, -6.267], [-3.036, -0.904, -6.268], [-1.522, -7.031, -6.267], [0.003, -0.904, -6.268], [-4.558, -10.764, -5.063], [-3.038, -4.635, -5.064], [-1.52, -10.764, -5.063], [-0.0, -4.635, -5.064], [-4.557, -7.505, -4.484], [-3.038, -1.377, -4.484], [-1.519, -7.505, -4.484], [0.0, -1.377, -4.484], [-4.557, -2.371, -4.196], [-3.038, -8.498, -4.196], [-1.519, -2.371, -4.196], [0.0, -8.498, -4.196], [-4.557, -4.28, -3.866], [-3.038, -10.408, -3.866], [-1.519, -4.28, -3.866], [0.0, -10.408, -3.866], [-4.557, -6.171, -3.178], [-3.038, -0.043, -3.178], [-1.519, -6.171, -3.178], [0.0, -0.043, -3.178], [-4.557, -10.242, -2.462], [-3.038, -4.115, -2.462], [-1.519, -10.242, -2.462], [0.0, -4.115, -2.462], [-4.557, -12.133, -1.775], [-3.038, -6.005, -1.775], [-1.519, -12.133, -1.775], [0.0, -6.005, -1.775], [-4.557, -1.787, -1.445], [-3.038, -7.915, -1.445], [-1.519, -1.787, -1.445], [0.0, -7.915, -1.445], [-4.557, -8.908, -1.156], [-3.038, -2.78, -1.156], [-1.519, -8.908, -1.156], [0.0, -2.78, -1.156], [-4.557, -5.652, -0.616], [-3.038, -11.78, -0.616], [-1.519, -5.652, -0.616], [0.0, -11.78, -0.616], [-4.557, -9.376, 0.616], [-3.038, -3.248, 0.616], [-1.519, -9.376, 0.616], [0.0, -3.248, 0.616], [-4.557, -6.119, 1.156], [-3.038, -12.247, 1.156], [-1.519, -6.119, 1.156], [0.0, -12.247, 1.156], [-4.557, -0.985, 1.445], [-3.038, -7.113, 1.445], [-1.519, -0.985, 1.445], [0.0, -7.113, 1.445], [-4.557, -2.894, 1.775], [-3.038, -9.022, 1.775], [-1.519, -2.894, 1.775], [0.0, -9.022, 1.775], [-4.557, -4.785, 2.462], [-3.038, -10.913, 2.462], [-1.519, -4.785, 2.462], [0.0, -10.913, 2.462], [-4.557, -8.857, 3.178], [-3.038, -2.729, 3.178], [-1.519, -8.857, 3.178], [0.0, -2.729, 3.178], [-4.557, -10.747, 3.866], [-3.038, -4.619, 3.866], [-1.519, -10.747, 3.866], [0.0, -4.619, 3.866], [-4.557, -0.401, 4.196], [-3.038, -6.529, 4.196], [-1.519, -0.401, 4.196], [0.0, -6.529, 4.196], [-4.557, -7.522, 4.484], [-3.038, -1.394, 4.484], [-1.519, -7.522, 4.484], [0.0, -1.394, 4.484], [-4.557, -4.262, 5.064], [-3.038, -10.394, 5.065], [-1.518, -4.262, 5.064], [0.0, -10.394, 5.065], [-4.555, -7.998, 6.268], [-3.041, -1.865, 6.269], [-1.517, -7.998, 6.268], [-0.003, -1.865, 6.269], [-6.076, -10.841, 6.827], [-1.515, -4.71, 6.826], [-3.038, -10.841, 6.827], [-4.553, -4.711, 6.825], [-3.034, -5.717, 7.199], [-6.073, -5.717, 7.199], [-1.52, -11.844, 7.208], [-4.558, -11.844, 7.208], [-6.071, -7.655, 7.38], [-3.033, -7.654, 7.38], [-1.524, -1.528, 7.383], [-4.562, -1.528, 7.383], [-1.522, -3.373, 8.166], [-6.07, -9.503, 8.166], [-4.562, -3.374, 8.165], [-3.032, -9.502, 8.166], [-1.492, -7.469, 8.836], [-4.531, -7.469, 8.836], [-0.024, -1.341, 8.84], [-3.061, -1.34, 8.841], [-1.462, -9.276, 9.602], [-4.5, -9.276, 9.602], [-3.091, -3.15, 9.607], [-0.053, -3.15, 9.608], [-3.0, -5.036, 9.917], [-6.038, -5.037, 9.917], [-4.597, -11.162, 9.936], [-1.558, -11.162, 9.936], [-4.513, -6.055, 9.974], [-1.475, -6.055, 9.974], [-3.085, -12.185, 9.978], [-0.046, -12.185, 9.978], [-2.956, -9.083, 10.874], [-5.994, -9.083, 10.874], [-4.632, -2.96, 10.878], [-1.595, -2.96, 10.878], [-1.488, -6.451, 11.769], [-4.526, -6.451, 11.769], [-3.063, -0.323, 11.774], [-0.024, -0.323, 11.774], [-2.967, -7.648, 12.335], [-6.005, -7.648, 12.334], [-4.624, -1.524, 12.344], [-1.585, -1.524, 12.343], [-2.483, -10.638, 12.412], [-5.521, -10.638, 12.412], [-5.054, -4.512, 12.434], [-2.015, -4.512, 12.435], [-3.94, -9.216, 14.267], [-0.901, -9.216, 14.267], [-0.556, -3.075, 14.27], [-3.595, -3.075, 14.27], [-3.793, -12.107, 14.448], [-0.755, -12.107, 14.448], [-3.732, -5.972, 14.453], [-0.694, -5.972, 14.453], [-5.326, -7.615, 15.907], [-5.227, -4.508, 16.023], [-5.242, -1.483, 15.913], [-5.341, -10.64, 16.022], [-2.287, -7.615, 15.907], [-2.189, -4.508, 16.023], [-2.204, -1.483, 15.913], [-2.303, -10.64, 16.022], [-0.755, -9.109, 17.653], [-0.718, -6.085, 17.655], [-0.697, -2.98, 17.655], [-0.734, -12.211, 17.658], [-3.793, -9.109, 17.653], [-3.756, -6.085, 17.655], [-3.735, -2.98, 17.655], [-3.772, -12.211, 17.658], [-5.284, -7.596, 19.304], [-5.265, -4.532, 19.304], [-5.284, -1.468, 19.306], [-5.302, -10.658, 19.306], [-2.246, -7.596, 19.304], [-2.227, -4.532, 19.304], [-2.245, -1.468, 19.306], [-2.264, -10.658, 19.306], [-0.734, -9.107, 20.956], [-0.697, -6.083, 20.955], [-0.717, -2.98, 20.955], [-0.756, -12.211, 20.955], [-3.773, -9.107, 20.956], [-3.735, -6.083, 20.955], [-3.755, -2.981, 20.955], [-3.794, -12.211, 20.955], [-5.244, -7.575, 22.7], [-5.225, -4.551, 22.589], [-5.325, -1.45, 22.699], [-5.343, -10.68, 22.587], [-2.205, -7.575, 22.7], [-2.187, -4.551, 22.588], [-2.286, -1.449, 22.698], [-2.305, -10.68, 22.587]]}, "structure_relaxed_in_r2scan": {"lattice_angstrom": [[-6.077, 0.0, 0.0], [0.0, -12.256, 0.0], [-1.489, -0.279, 38.634]], "species": ["Pd", "Pd", "Pd", "Pd", "Pd", "Pd", "Pd", "Pd", "Mg", "Mg", "Mg", "Mg", "Mg", "Mg", "Mg", "Mg", "O", "O", "O", "O", "O", "O", "O", "O", "Ga", "Ga", "Ga", "Ga", "O", "O", "O", "O", "Ga", "Ga", "Ga", "Ga", "O", "O", "O", "O", "O", "O", "O", "O", "Ga", "Ga", "Ga", "Ga", "O", "O", "O", "O", "Ga", "Ga", "Ga", "Ga", "O", "O", "O", "O", "O", "O", "O", "O", "Ga", "Ga", "Ga", "Ga", "O", "O", "O", "O", "Ga", "Ga", "Ga", "Ga", "O", "O", "O", "O", "O", "O", "O", "O", "Ga", "Ga", "Ga", "Ga", "O", "O", "O", "O", "Ga", "Ga", "Ga", "Ga", "O", "O", "O", "O", "O", "O", "O", "O", "Ga", "Ga", "Ga", "Ga", "O", "O", "O", "O", "Ga", "Ga", "Ga", "Ga", "O", "O", "O", "O", "O", "O", "O", "O", "Ga", "Ga", "Ga", "Ga", "O", "O", "O", "O", "Ga", "Ga", "Ga", "Ga", "O", "O", "O", "O", "O", "O", "O", "O", "Ga", "Ga", "Ga", "Ga", "O", "O", "O", "O", "Ga", "Ga", "Ga", "Ga", "O", "O", "O", "O", "O", "O", "O", "O", "Ga", "Ga", "Ga", "Ga", "O", "O", "O", "O", "Ga", "Ga", "Ga", "Ga", "O", "O", "O", "O", "O", "O", "O", "O", "Mg", "Mg", "Mg", "Mg", "Mg", "Mg", "Mg", "Mg", "Pd", "Pd", "Pd", "Pd", "Pd", "Pd", "Pd", "Pd", "Mg", "Mg", "Mg", "Mg", "Mg", "Mg", "Mg", "Mg", "Pd", "Pd", "Pd", "Pd", "Pd", "Pd", "Pd", "Pd", "Mg", "Mg", "Mg", "Mg", "Mg", "Mg", "Mg", "Mg", "Pd", "Pd", "Pd", "Pd", "Pd", "Pd", "Pd", "Pd", "Mg", "Mg", "Mg", "Mg", "Mg", "Mg", "Mg", "Mg"], "cartesian_positions_angstrom": [[-2.343, -8.914, -14.526], [-5.381, -8.914, -14.526], [-2.22, -2.786, -14.526], [-5.259, -2.786, -14.526], [-5.467, -11.892, -14.327], [-2.428, -11.892, -14.327], [-5.173, -5.764, -14.327], [-2.135, -5.764, -14.327], [-3.56, -4.214, -12.653], [-1.003, -10.343, -12.653], [-4.041, -10.342, -12.653], [-0.522, -4.214, -12.653], [-4.542, -1.182, -12.342], [-0.017, -7.31, -12.341], [-1.504, -1.182, -12.343], [-3.055, -7.31, -12.341], [-3.065, -2.383, -11.755], [-6.104, -2.383, -11.755], [-4.532, -8.511, -11.754], [-1.494, -8.511, -11.754], [-4.486, -12.071, -10.826], [-1.448, -12.071, -10.826], [-0.072, -5.943, -10.825], [-3.111, -5.944, -10.825], [-3.039, -2.832, -9.988], [-6.077, -2.832, -9.988], [-4.558, -8.96, -9.987], [-1.52, -8.96, -9.987], [-1.523, -3.835, -9.844], [-4.562, -3.835, -9.844], [-3.035, -9.962, -9.842], [0.003, -9.962, -9.842], [-6.014, -11.862, -9.627], [-2.976, -11.862, -9.627], [-4.621, -5.735, -9.626], [-1.583, -5.735, -9.626], [-3.019, -1.426, -8.809], [-6.057, -1.426, -8.808], [-1.539, -7.554, -8.807], [-4.577, -7.554, -8.807], [-1.519, -11.65, -8.127], [-0.0, -5.521, -8.125], [-4.557, -11.65, -8.127], [-3.039, -5.521, -8.125], [-1.511, -1.23, -7.394], [-4.549, -1.23, -7.394], [-0.008, -7.358, -7.393], [-3.046, -7.358, -7.393], [-1.51, -3.165, -7.109], [-4.548, -3.165, -7.109], [-0.01, -9.293, -7.111], [-3.048, -9.293, -7.111], [-1.529, -10.311, -6.822], [-4.567, -10.311, -6.822], [0.01, -4.183, -6.821], [-3.029, -4.183, -6.821], [-4.562, -7.024, -6.246], [-3.033, -0.898, -6.246], [-1.524, -7.024, -6.246], [0.005, -0.898, -6.246], [-4.559, -10.75, -5.034], [-3.037, -4.623, -5.034], [-1.521, -10.75, -5.034], [0.001, -4.623, -5.034], [-4.557, -7.505, -4.484], [-3.038, -1.377, -4.484], [-1.519, -7.505, -4.484], [0.0, -1.377, -4.484], [-4.557, -2.371, -4.196], [-3.038, -8.498, -4.196], [-1.519, -2.371, -4.196], [0.0, -8.498, -4.196], [-4.557, -4.28, -3.866], [-3.038, -10.408, -3.866], [-1.519, -4.28, -3.866], [0.0, -10.408, -3.866], [-4.557, -6.171, -3.178], [-3.038, -0.043, -3.178], [-1.519, -6.171, -3.178], [0.0, -0.043, -3.178], [-4.557, -10.242, -2.462], [-3.038, -4.115, -2.462], [-1.519, -10.242, -2.462], [0.0, -4.115, -2.462], [-4.557, -12.133, -1.775], [-3.038, -6.005, -1.775], [-1.519, -12.133, -1.775], [0.0, -6.005, -1.775], [-4.557, -1.787, -1.445], [-3.038, -7.915, -1.445], [-1.519, -1.787, -1.445], [0.0, -7.915, -1.445], [-4.557, -8.908, -1.156], [-3.038, -2.78, -1.156], [-1.519, -8.908, -1.156], [0.0, -2.78, -1.156], [-4.557, -5.652, -0.616], [-3.038, -11.78, -0.616], [-1.519, -5.652, -0.616], [0.0, -11.78, -0.616], [-4.557, -9.376, 0.616], [-3.038, -3.248, 0.616], [-1.519, -9.376, 0.616], [0.0, -3.248, 0.616], [-4.557, -6.119, 1.156], [-3.038, -12.247, 1.156], [-1.519, -6.119, 1.156], [0.0, -12.247, 1.156], [-4.557, -0.985, 1.445], [-3.038, -7.113, 1.445], [-1.519, -0.985, 1.445], [0.0, -7.113, 1.445], [-4.557, -2.894, 1.775], [-3.038, -9.022, 1.775], [-1.519, -2.894, 1.775], [0.0, -9.022, 1.775], [-4.557, -4.785, 2.462], [-3.038, -10.913, 2.462], [-1.519, -4.785, 2.462], [0.0, -10.913, 2.462], [-4.557, -8.857, 3.178], [-3.038, -2.729, 3.178], [-1.519, -8.857, 3.178], [0.0, -2.729, 3.178], [-4.557, -10.747, 3.866], [-3.038, -4.619, 3.866], [-1.519, -10.747, 3.866], [0.0, -4.619, 3.866], [-4.557, -0.401, 4.196], [-3.038, -6.529, 4.196], [-1.519, -0.401, 4.196], [0.0, -6.529, 4.196], [-4.557, -7.522, 4.484], [-3.038, -1.394, 4.484], [-1.519, -7.522, 4.484], [0.0, -1.394, 4.484], [-4.556, -4.275, 5.036], [-3.04, -10.404, 5.035], [-1.518, -4.275, 5.036], [-0.001, -10.404, 5.035], [-4.551, -8.002, 6.246], [-3.043, -1.871, 6.246], [-1.513, -8.002, 6.245], [-0.005, -1.871, 6.246], [-6.086, -10.84, 6.823], [-1.509, -4.71, 6.825], [-3.047, -10.84, 6.823], [-4.547, -4.71, 6.825], [-3.028, -5.728, 7.114], [-6.066, -5.729, 7.113], [-1.528, -11.858, 7.114], [-4.567, -11.857, 7.114], [-6.067, -7.664, 7.391], [-3.028, -7.664, 7.391], [-1.527, -1.537, 7.394], [-4.565, -1.536, 7.393], [-1.52, -3.371, 8.129], [-6.075, -9.5, 8.126], [-4.555, -3.37, 8.129], [-3.036, -9.5, 8.126], [-1.496, -7.466, 8.806], [-4.534, -7.465, 8.805], [-0.018, -1.338, 8.81], [-3.056, -1.34, 8.81], [-1.45, -9.282, 9.626], [-4.489, -9.282, 9.626], [-3.098, -3.156, 9.63], [-0.06, -3.156, 9.628], [-3.039, -5.057, 9.833], [-6.077, -5.056, 9.833], [-4.55, -11.182, 9.842], [-1.512, -11.183, 9.842], [-4.555, -6.057, 9.982], [-1.516, -6.057, 9.982], [-3.035, -12.186, 9.986], [0.003, -12.185, 9.986], [-2.96, -9.073, 10.827], [-5.998, -9.073, 10.827], [-4.627, -2.948, 10.83], [-1.587, -2.948, 10.83], [-1.54, -6.499, 11.75], [-4.578, -6.499, 11.75], [-3.008, -0.372, 11.754], [0.03, -0.372, 11.754], [-3.017, -7.695, 12.339], [-6.056, -7.695, 12.339], [-4.572, -1.571, 12.346], [-1.533, -1.571, 12.346], [-2.503, -10.785, 12.639], [-5.541, -10.785, 12.639], [-5.051, -4.658, 12.644], [-2.013, -4.658, 12.644], [-3.922, -9.236, 14.323], [-0.884, -9.236, 14.323], [-0.586, -3.104, 14.322], [-3.624, -3.104, 14.322], [-3.836, -12.207, 14.517], [-0.797, -12.207, 14.517], [-3.71, -6.074, 14.52], [-0.671, -6.074, 14.52], [-5.313, -7.67, 15.97], [-5.228, -4.566, 16.036], [-5.27, -1.541, 15.973], [-5.355, -10.697, 16.035], [-2.275, -7.67, 15.97], [-2.19, -4.566, 16.036], [-2.232, -1.541, 15.973], [-2.316, -10.697, 16.035], [-0.76, -9.164, 17.678], [-0.719, -6.117, 17.683], [-0.707, -3.036, 17.68], [-0.748, -12.244, 17.684], [-3.798, -9.164, 17.678], [-3.757, -6.117, 17.683], [-3.745, -3.036, 17.68], [-3.786, -12.244, 17.684], [-5.29, -7.633, 19.313], [-5.269, -4.569, 19.313], [-5.29, -1.504, 19.314], [-5.311, -10.696, 19.312], [-2.252, -7.633, 19.313], [-2.231, -4.569, 19.313], [-2.252, -1.504, 19.314], [-2.273, -10.696, 19.312], [-0.746, -9.15, 20.942], [-0.706, -6.102, 20.947], [-0.719, -3.022, 20.942], [-0.759, -12.229, 20.947], [-3.784, -9.15, 20.942], [-3.744, -6.102, 20.947], [-3.757, -3.022, 20.942], [-3.797, -12.229, 20.947], [-5.268, -7.599, 22.654], [-5.228, -4.574, 22.593], [-5.312, -1.471, 22.653], [-5.351, -10.702, 22.593], [-2.229, -7.599, 22.654], [-2.19, -4.574, 22.593], [-2.274, -1.471, 22.653], [-2.313, -10.702, 22.593]]}}, {"contact_face": "(100)", "contact_strains_percent": [0.2, -6.7], "area_angstrom2": 74.5, "formula": "Ga66Mg38O104Pd32", "electron_barrier_eV": 0.09, "hole_barrier_eV": 4.1, "interface_energy_J_per_m2": -1.22, "rough_electron_barriers_at_the_semiconductors_upper_and_lower_faces_from_the_field_in_its_middle_eV": [0.27, -0.1], "k_mesh": [4, 2, 1], "largest_force_eV_per_angstrom": 0.086, "relaxation_settled": true, "thickest_mixed_layer_angstrom": 1.2, "contact_atoms": 70, "contact_atoms_over_3.6_angstrom_from_the_semiconductors": 41, "structure_from_the_learned_potential": {"lattice_angstrom": [[-1.519, 6.128, 0.0], [-12.153, 0.0, 0.0], [-1.087, 2.606, 38.857]], "species": ["Pd", "Pd", "Pd", "Pd", "Pd", "Pd", "Pd", "Pd", "Ga", "Mg", "Mg", "Mg", "Mg", "Mg", "Mg", "Mg", "O", "O", "O", "O", "O", "O", "O", "O", "Ga", "O", "Ga", "Ga", "Ga", "O", "O", "O", "Ga", "Ga", "Ga", "Ga", "O", "O", "O", "O", "O", "O", "O", "O", "Ga", "Ga", "Ga", "Ga", "O", "O", "O", "O", "Ga", "Ga", "Ga", "Ga", "O", "O", "O", "O", "O", "O", "O", "O", "Ga", "Ga", "Ga", "Ga", "O", "O", "O", "O", "Ga", "Ga", "Ga", "Ga", "O", "O", "O", "O", "O", "O", "O", "O", "Ga", "Ga", "Ga", "Ga", "O", "O", "O", "O", "Ga", "Ga", "Ga", "Ga", "O", "O", "O", "O", "O", "O", "O", "O", "Ga", "Ga", "Ga", "Ga", "O", "O", "O", "O", "Ga", "Ga", "Ga", "Ga", "O", "O", "O", "O", "O", "O", "O", "O", "Ga", "Ga", "Ga", "Ga", "O", "O", "O", "O", "Ga", "Ga", "Ga", "Ga", "O", "O", "O", "O", "O", "O", "O", "O", "Ga", "Ga", "Ga", "Ga", "O", "O", "O", "O", "Ga", "Ga", "Ga", "Ga", "O", "O", "O", "O", "O", "O", "O", "O", "Ga", "Ga", "Ga", "Ga", "O", "O", "Ga", "O", "Ga", "Ga", "Ga", "O", "O", "O", "O", "O", "O", "O", "O", "O", "Mg", "Mg", "Mg", "Mg", "Mg", "Mg", "Mg", "Ga", "Pd", "Pd", "Pd", "Pd", "Pd", "Pd", "Pd", "Pd", "Mg", "Mg", "Mg", "Mg", "Mg", "Mg", "Mg", "Mg", "Pd", "Pd", "Pd", "Pd", "Pd", "Pd", "Pd", "Pd", "Mg", "Mg", "Mg", "Mg", "Mg", "Mg", "Mg", "Mg", "Pd", "Pd", "Pd", "Pd", "Pd", "Pd", "Pd", "Pd", "Mg", "Mg", "Mg", "Mg", "Mg", "Mg", "Mg", "Mg"], "cartesian_positions_angstrom": [[-4.142, 4.676, -14.705], [-6.913, 3.759, -14.58], [-9.734, 2.962, -14.516], [-12.679, 2.163, -14.451], [-13.514, 5.573, -14.474], [-3.241, 1.239, -14.383], [-9.097, 0.136, -14.299], [-6.158, 0.65, -14.297], [-4.918, 2.663, -13.362], [-7.693, 1.782, -12.428], [-10.888, 1.546, -12.481], [-9.119, 4.857, -12.396], [-12.118, 4.715, -12.367], [-6.118, 5.187, -12.341], [-2.957, 4.982, -12.301], [-2.133, 1.796, -12.09], [-10.609, 3.585, -11.818], [-7.572, 3.765, -11.786], [-4.585, 3.899, -11.822], [-1.552, 3.719, -11.72], [-10.668, 0.16, -10.908], [-1.54, 0.223, -10.862], [-7.616, 0.185, -10.911], [-4.56, 0.063, -10.688], [-4.556, 3.274, -10.081], [-3.012, 2.257, -10.049], [-10.589, 3.271, -10.003], [-7.562, 3.342, -9.994], [-1.49, 3.31, -9.918], [-9.063, 2.276, -9.91], [-6.072, 2.291, -9.9], [-12.134, 2.288, -9.872], [-9.116, 0.382, -9.635], [-6.095, 0.394, -9.613], [-12.161, 0.402, -9.601], [-3.073, 0.355, -9.528], [-10.641, 4.699, -8.871], [-4.51, 4.636, -8.843], [-1.52, 4.728, -8.816], [-7.621, 4.706, -8.802], [-10.63, 0.61, -8.179], [-1.531, 0.608, -8.169], [-7.595, 0.604, -8.175], [-4.532, 0.601, -8.114], [-3.044, 4.866, -7.388], [-9.11, 4.885, -7.389], [-12.15, 4.894, -7.382], [-6.082, 4.875, -7.375], [-3.024, 2.93, -7.218], [-12.158, 2.95, -7.184], [-9.12, 2.947, -7.185], [-6.081, 2.945, -7.172], [-7.601, 1.936, -6.831], [-10.636, 1.943, -6.829], [-1.514, 1.931, -6.815], [-4.556, 1.951, -6.814], [-1.524, 5.229, -6.268], [-10.632, 5.226, -6.272], [-7.598, 5.232, -6.258], [-4.553, 5.209, -6.268], [-10.637, 1.489, -5.063], [-7.599, 1.491, -5.062], [-4.554, 1.497, -5.053], [-1.519, 1.484, -5.055], [-1.519, 4.751, -4.484], [-10.634, 4.751, -4.484], [-7.596, 4.751, -4.484], [-4.557, 4.751, -4.484], [-12.153, 3.757, -4.196], [-9.115, 3.757, -4.196], [-6.076, 3.757, -4.196], [-3.038, 3.757, -4.196], [-12.153, 1.848, -3.866], [-9.115, 1.848, -3.866], [-6.076, 1.848, -3.866], [-3.038, 1.848, -3.866], [-1.519, 6.085, -3.178], [-10.634, 6.085, -3.178], [-7.596, 6.085, -3.178], [-4.557, 6.085, -3.178], [-10.634, 2.013, -2.462], [-7.596, 2.013, -2.462], [-4.557, 2.013, -2.462], [-1.519, 2.013, -2.462], [-10.634, 0.123, -1.775], [-7.596, 0.123, -1.775], [-4.557, 0.123, -1.775], [-1.519, 0.123, -1.775], [-12.153, 4.341, -1.445], [-9.115, 4.341, -1.445], [-6.076, 4.341, -1.445], [-3.038, 4.341, -1.445], [-10.634, 3.348, -1.156], [-7.596, 3.348, -1.156], [-4.557, 3.348, -1.156], [-1.519, 3.348, -1.156], [-12.153, 0.476, -0.616], [-9.115, 0.476, -0.616], [-6.076, 0.476, -0.616], [-3.038, 0.476, -0.616], [-10.634, 2.88, 0.616], [-7.596, 2.88, 0.616], [-4.557, 2.88, 0.616], [-1.519, 2.88, 0.616], [-12.153, 0.008, 1.156], [-9.115, 0.008, 1.156], [-6.076, 0.008, 1.156], [-3.038, 0.008, 1.156], [-12.153, 5.143, 1.445], [-9.115, 5.143, 1.445], [-6.076, 5.143, 1.445], [-3.038, 5.143, 1.445], [-12.153, 3.233, 1.775], [-9.115, 3.233, 1.775], [-6.076, 3.233, 1.775], [-3.038, 3.233, 1.775], [-12.153, 1.343, 2.462], [-9.115, 1.343, 2.462], [-6.076, 1.343, 2.462], [-3.038, 1.343, 2.462], [-10.634, 3.399, 3.178], [-7.596, 3.399, 3.178], [-4.557, 3.399, 3.178], [-1.519, 3.399, 3.178], [-10.634, 1.509, 3.866], [-7.596, 1.509, 3.866], [-4.557, 1.509, 3.866], [-1.519, 1.509, 3.866], [-12.153, 5.727, 4.196], [-9.115, 5.727, 4.196], [-6.076, 5.727, 4.196], [-3.038, 5.727, 4.196], [-10.634, 4.734, 4.484], [-7.596, 4.734, 4.484], [-4.557, 4.734, 4.484], [-1.519, 4.734, 4.484], [-12.153, 1.864, 5.048], [-9.114, 1.867, 5.061], [-6.077, 1.862, 5.06], [-3.035, 1.872, 5.052], [-10.62, 4.274, 6.271], [-7.608, 4.272, 6.271], [-4.559, 4.246, 6.259], [-1.521, 4.262, 6.26], [-12.151, 1.402, 6.807], [-3.036, 1.42, 6.812], [-6.074, 1.418, 6.83], [-9.115, 1.433, 6.832], [-4.549, 0.41, 7.164], [-10.627, 0.412, 7.172], [-1.523, 0.417, 7.197], [-7.6, 0.441, 7.226], [-12.147, 4.608, 7.376], [-6.084, 4.604, 7.378], [-3.038, 4.602, 7.379], [-9.112, 4.634, 7.415], [-12.16, 2.749, 8.108], [-6.104, 2.758, 8.155], [-3.026, 2.732, 8.168], [-9.112, 2.755, 8.185], [-4.53, 4.767, 8.79], [-1.546, 4.809, 8.806], [-7.628, 4.852, 8.844], [-10.612, 4.787, 8.842], [-1.477, 2.969, 9.517], [-7.576, 3.03, 9.6], [-10.596, 2.937, 9.607], [-4.56, 2.961, 9.632], [-4.605, 1.064, 9.872], [-10.667, 1.039, 9.912], [-3.101, 0.043, 9.913], [-1.551, 1.072, 10.025], [-0.027, 0.03, 10.034], [-10.694, 6.132, 10.052], [-6.13, 0.08, 10.105], [-7.668, 1.112, 10.117], [-12.13, 3.221, 10.697], [-6.052, 3.36, 10.772], [-2.987, 3.132, 10.859], [-9.086, 3.15, 10.895], [-4.508, 5.779, 11.721], [-1.44, 5.532, 11.768], [-7.713, 5.647, 11.822], [-10.73, 5.778, 11.891], [-2.406, 1.571, 12.095], [-8.256, 1.584, 12.22], [-3.071, 4.551, 12.258], [-6.087, 4.729, 12.299], [-12.134, 4.155, 12.379], [-9.172, 4.507, 12.395], [-11.199, 0.784, 12.855], [-5.439, 2.158, 13.312], [-10.164, 2.696, 14.32], [-7.374, 3.293, 14.373], [-0.908, 2.002, 14.365], [-6.578, 0.28, 14.475], [-3.624, 1.083, 14.528], [-4.41, 4.053, 14.561], [-10.897, 5.62, 14.563], [-1.616, 4.81, 14.607], [-11.215, 0.739, 16.023], [-11.93, 3.732, 16.115], [-2.635, 2.946, 16.202], [-5.517, 2.172, 16.188], [-8.377, 1.455, 16.056], [-3.372, 6.061, 16.107], [-6.262, 5.241, 16.043], [-9.099, 4.478, 16.119], [-10.92, 5.671, 17.748], [-10.151, 2.583, 17.798], [-0.809, 1.82, 17.805], [-3.684, 1.012, 17.785], [-6.556, 0.26, 17.764], [-1.581, 4.914, 17.789], [-4.458, 4.131, 17.785], [-7.319, 3.347, 17.791], [-11.166, 0.671, 19.432], [-11.951, 3.76, 19.457], [-2.626, 2.97, 19.421], [-5.489, 2.179, 19.417], [-8.345, 1.418, 19.419], [-3.392, 6.032, 19.424], [-6.282, 5.26, 19.416], [-9.144, 4.51, 19.439], [-10.918, 5.696, 21.137], [-10.152, 2.562, 21.092], [-0.803, 1.788, 21.084], [-3.675, 1.018, 21.048], [-6.573, 0.269, 21.083], [-1.588, 4.956, 21.092], [-4.447, 4.124, 21.027], [-7.326, 3.329, 21.035], [-11.216, 0.714, 22.953], [-11.935, 3.771, 22.74], [-2.62, 3.005, 22.585], [-5.55, 2.198, 22.66], [-8.391, 1.467, 22.84], [-3.384, 6.005, 22.853], [-6.224, 5.198, 22.674], [-9.064, 4.442, 22.77]]}, "structure_relaxed_in_r2scan": {"lattice_angstrom": [[-1.519, 6.128, 0.0], [-12.153, 0.0, 0.0], [-1.111, 2.579, 38.895]], "species": ["Pd", "Pd", "Pd", "Pd", "Pd", "Pd", "Pd", "Pd", "Ga", "Mg", "Mg", "Mg", "Mg", "Mg", "Mg", "Mg", "O", "O", "O", "O", "O", "O", "O", "O", "Ga", "O", "Ga", "Ga", "Ga", "O", "O", "O", "Ga", "Ga", "Ga", "Ga", "O", "O", "O", "O", "O", "O", "O", "O", "Ga", "Ga", "Ga", "Ga", "O", "O", "O", "O", "Ga", "Ga", "Ga", "Ga", "O", "O", "O", "O", "O", "O", "O", "O", "Ga", "Ga", "Ga", "Ga", "O", "O", "O", "O", "Ga", "Ga", "Ga", "Ga", "O", "O", "O", "O", "O", "O", "O", "O", "Ga", "Ga", "Ga", "Ga", "O", "O", "O", "O", "Ga", "Ga", "Ga", "Ga", "O", "O", "O", "O", "O", "O", "O", "O", "Ga", "Ga", "Ga", "Ga", "O", "O", "O", "O", "Ga", "Ga", "Ga", "Ga", "O", "O", "O", "O", "O", "O", "O", "O", "Ga", "Ga", "Ga", "Ga", "O", "O", "O", "O", "Ga", "Ga", "Ga", "Ga", "O", "O", "O", "O", "O", "O", "O", "O", "Ga", "Ga", "Ga", "Ga", "O", "O", "O", "O", "Ga", "Ga", "Ga", "Ga", "O", "O", "O", "O", "O", "O", "O", "O", "Ga", "Ga", "Ga", "Ga", "O", "O", "Ga", "O", "Ga", "Ga", "Ga", "O", "O", "O", "O", "O", "O", "O", "O", "O", "Mg", "Mg", "Mg", "Mg", "Mg", "Mg", "Mg", "Ga", "Pd", "Pd", "Pd", "Pd", "Pd", "Pd", "Pd", "Pd", "Mg", "Mg", "Mg", "Mg", "Mg", "Mg", "Mg", "Mg", "Pd", "Pd", "Pd", "Pd", "Pd", "Pd", "Pd", "Pd", "Mg", "Mg", "Mg", "Mg", "Mg", "Mg", "Mg", "Mg", "Pd", "Pd", "Pd", "Pd", "Pd", "Pd", "Pd", "Pd", "Mg", "Mg", "Mg", "Mg", "Mg", "Mg", "Mg", "Mg"], "cartesian_positions_angstrom": [[-4.128, 4.704, -14.678], [-6.916, 3.797, -14.581], [-9.731, 2.999, -14.529], [-12.656, 2.185, -14.472], [-13.516, 5.601, -14.489], [-3.246, 1.298, -14.432], [-9.076, 0.133, -14.298], [-6.132, 0.641, -14.298], [-4.937, 2.682, -13.386], [-7.692, 1.844, -12.535], [-10.84, 1.502, -12.556], [-9.129, 4.863, -12.426], [-12.111, 4.588, -12.534], [-6.13, 5.182, -12.346], [-2.944, 4.974, -12.318], [-2.046, 1.802, -12.171], [-10.603, 3.574, -11.802], [-7.594, 3.775, -11.752], [-4.592, 3.915, -11.803], [-1.548, 3.72, -11.701], [-10.672, 0.177, -10.888], [-1.548, 0.22, -10.845], [-7.618, 0.186, -10.885], [-4.57, 0.045, -10.67], [-4.564, 3.277, -10.089], [-3.024, 2.262, -10.006], [-10.607, 3.269, -10.013], [-7.577, 3.323, -9.99], [-1.502, 3.311, -9.923], [-9.083, 2.28, -9.822], [-6.072, 2.292, -9.842], [-12.148, 2.295, -9.798], [-9.13, 0.376, -9.674], [-6.109, 0.389, -9.635], [-12.159, 0.399, -9.628], [-3.075, 0.359, -9.55], [-10.645, 4.699, -8.85], [-4.519, 4.637, -8.817], [-1.526, 4.725, -8.797], [-7.618, 4.694, -8.778], [-10.639, 0.604, -8.144], [-1.538, 0.605, -8.142], [-7.591, 0.6, -8.145], [-4.525, 0.596, -8.092], [-3.047, 4.877, -7.397], [-9.11, 4.893, -7.4], [-12.149, 4.903, -7.391], [-6.082, 4.88, -7.39], [-3.024, 2.941, -7.157], [-12.157, 2.964, -7.113], [-9.12, 2.958, -7.111], [-6.081, 2.953, -7.107], [-7.601, 1.934, -6.833], [-10.636, 1.943, -6.832], [-1.513, 1.932, -6.82], [-4.555, 1.949, -6.819], [-1.526, 5.23, -6.25], [-10.632, 5.23, -6.254], [-7.597, 5.235, -6.241], [-4.554, 5.211, -6.25], [-10.637, 1.502, -5.039], [-7.598, 1.503, -5.038], [-4.553, 1.51, -5.031], [-1.52, 1.499, -5.033], [-1.519, 4.751, -4.484], [-10.634, 4.751, -4.484], [-7.596, 4.751, -4.484], [-4.557, 4.751, -4.484], [-12.153, 3.757, -4.196], [-9.115, 3.757, -4.196], [-6.076, 3.757, -4.196], [-3.038, 3.757, -4.196], [-12.153, 1.848, -3.866], [-9.115, 1.848, -3.866], [-6.076, 1.848, -3.866], [-3.038, 1.848, -3.866], [-1.519, 6.085, -3.178], [-10.634, 6.085, -3.178], [-7.596, 6.085, -3.178], [-4.557, 6.085, -3.178], [-10.634, 2.013, -2.462], [-7.596, 2.013, -2.462], [-4.557, 2.013, -2.462], [-1.519, 2.013, -2.462], [-10.634, 0.123, -1.775], [-7.596, 0.123, -1.775], [-4.557, 0.123, -1.775], [-1.519, 0.123, -1.775], [-12.153, 4.341, -1.445], [-9.115, 4.341, -1.445], [-6.076, 4.341, -1.445], [-3.038, 4.341, -1.445], [-10.634, 3.348, -1.156], [-7.596, 3.348, -1.156], [-4.557, 3.348, -1.156], [-1.519, 3.348, -1.156], [-12.153, 0.476, -0.616], [-9.115, 0.476, -0.616], [-6.076, 0.476, -0.616], [-3.038, 0.476, -0.616], [-10.634, 2.88, 0.616], [-7.596, 2.88, 0.616], [-4.557, 2.88, 0.616], [-1.519, 2.88, 0.616], [-12.153, 0.008, 1.156], [-9.115, 0.008, 1.156], [-6.076, 0.008, 1.156], [-3.038, 0.008, 1.156], [-12.153, 5.143, 1.445], [-9.115, 5.143, 1.445], [-6.076, 5.143, 1.445], [-3.038, 5.143, 1.445], [-12.153, 3.233, 1.775], [-9.115, 3.233, 1.775], [-6.076, 3.233, 1.775], [-3.038, 3.233, 1.775], [-12.153, 1.343, 2.462], [-9.115, 1.343, 2.462], [-6.076, 1.343, 2.462], [-3.038, 1.343, 2.462], [-10.634, 3.399, 3.178], [-7.596, 3.399, 3.178], [-4.557, 3.399, 3.178], [-1.519, 3.399, 3.178], [-10.634, 1.509, 3.866], [-7.596, 1.509, 3.866], [-4.557, 1.509, 3.866], [-1.519, 1.509, 3.866], [-12.153, 5.727, 4.196], [-9.115, 5.727, 4.196], [-6.076, 5.727, 4.196], [-3.038, 5.727, 4.196], [-10.634, 4.734, 4.484], [-7.596, 4.734, 4.484], [-4.557, 4.734, 4.484], [-1.519, 4.734, 4.484], [-12.154, 1.854, 5.024], [-9.113, 1.854, 5.036], [-6.077, 1.848, 5.034], [-3.035, 1.86, 5.028], [-10.62, 4.269, 6.251], [-7.605, 4.269, 6.249], [-4.556, 4.244, 6.24], [-1.519, 4.261, 6.242], [-12.15, 1.408, 6.81], [-3.036, 1.424, 6.815], [-6.074, 1.419, 6.832], [-9.115, 1.434, 6.835], [-4.548, 0.402, 7.094], [-10.628, 0.403, 7.095], [-1.522, 0.412, 7.126], [-7.599, 0.431, 7.161], [-12.143, 4.603, 7.391], [-6.084, 4.597, 7.391], [-3.032, 4.599, 7.387], [-9.109, 4.623, 7.421], [-12.164, 2.756, 8.083], [-6.1, 2.761, 8.122], [-3.021, 2.742, 8.141], [-9.108, 2.76, 8.153], [-4.521, 4.782, 8.758], [-1.537, 4.815, 8.788], [-7.619, 4.854, 8.806], [-10.607, 4.796, 8.808], [-1.465, 2.975, 9.547], [-7.56, 3.035, 9.632], [-10.575, 2.939, 9.626], [-4.541, 2.967, 9.638], [-4.583, 1.065, 9.809], [-10.637, 1.037, 9.826], [-3.071, 0.049, 9.914], [-1.525, 1.072, 9.954], [0.002, 0.047, 10.043], [-10.664, 6.138, 10.049], [-6.105, 0.081, 10.102], [-7.638, 1.117, 10.077], [-12.112, 3.24, 10.677], [-6.028, 3.398, 10.721], [-2.975, 3.139, 10.845], [-9.079, 3.156, 10.861], [-4.488, 5.78, 11.694], [-1.412, 5.532, 11.744], [-7.681, 5.592, 11.775], [-10.678, 5.731, 11.843], [-2.519, 1.576, 12.19], [-8.305, 1.51, 12.32], [-3.049, 4.573, 12.293], [-6.058, 4.729, 12.328], [-12.107, 4.159, 12.391], [-9.137, 4.491, 12.418], [-11.331, 0.729, 13.007], [-5.439, 2.134, 13.349], [-10.169, 2.694, 14.325], [-7.374, 3.3, 14.365], [-0.939, 2.021, 14.394], [-6.602, 0.259, 14.485], [-3.652, 1.046, 14.577], [-4.422, 4.062, 14.558], [-10.913, 5.612, 14.544], [-1.62, 4.785, 14.628], [-11.221, 0.724, 16.036], [-11.928, 3.735, 16.134], [-2.664, 2.939, 16.21], [-5.529, 2.165, 16.202], [-8.384, 1.445, 16.049], [-3.374, 6.053, 16.109], [-6.273, 5.227, 16.051], [-9.107, 4.478, 16.116], [-10.92, 5.671, 17.775], [-10.153, 2.576, 17.794], [-0.817, 1.823, 17.814], [-3.693, 1.01, 17.785], [-6.566, 0.259, 17.773], [-1.591, 4.899, 17.802], [-4.471, 4.123, 17.796], [-7.326, 3.339, 17.784], [-11.175, 0.663, 19.444], [-11.954, 3.759, 19.473], [-2.643, 2.968, 19.436], [-5.498, 2.177, 19.438], [-8.344, 1.42, 19.437], [-3.403, 6.024, 19.433], [-6.288, 5.256, 19.426], [-9.141, 4.503, 19.451], [-10.922, 5.692, 21.147], [-10.156, 2.556, 21.118], [-0.813, 1.79, 21.095], [-3.678, 1.014, 21.066], [-6.574, 0.259, 21.107], [-1.603, 4.946, 21.109], [-4.46, 4.129, 21.077], [-7.335, 3.33, 21.084], [-11.232, 0.71, 22.978], [-11.936, 3.768, 22.754], [-2.633, 2.996, 22.608], [-5.551, 2.184, 22.683], [-8.399, 1.459, 22.858], [-3.388, 6.018, 22.889], [-6.234, 5.214, 22.699], [-9.076, 4.442, 22.804]]}}], "notes_on_the_results": {"notes": ["in cell 1 the two interfaces together hold much more O than the semiconductor's formula gives, as the search could add and remove atoms; a real contact with less O to draw on could have another barrier", "at electron barriers under 0.31 eV the Fermi level is inside r²SCAN's own conduction band, whose electrons may hold the barrier up", "a negative interface energy may mean that the two crystals gain by reacting, or may come from where a free chemical potential was put in its range. The barrier is that of the arrangements found, and another search could give a different one", "the search could add or remove atoms at the chemical potentials given, as if from a reservoir, and the interface energy includes what that gained; had the two crystals been their only source, with pure elements left over, the same cells would give 0.28 J/m², or less if those elements reacted in turn", "the valence edge is the highest level on the k-mesh, without spin–orbit coupling, so the gap and the hole barrier may be a little over this method's converged values"]}, "run_times": ["structure search with the learned potential PET-MAD, 4 runs (164 to 240 atoms): 755 to 1,067 s each on 16 vCPUs (AMD EPYC).", "r²SCAN relaxation, 2 runs (240 atoms): 475 to 774 s each on 16 vCPUs (Intel Xeon).", "r²SCAN single point (240 atoms): 1,924 s on 16 vCPUs (Intel Xeon).", "r²SCAN single point (240 atoms): 329 s on 16 vCPUs (Intel Xeon)."]}